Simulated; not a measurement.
{"formula": "SrFeRhP2", "space_group": "I-4m2", "property": "magnetic ground state among collinear orders", "method": {"name": "r²SCAN", "program": "dft", "known_error": "On metals of V to Ni other than oxides and halides in our tests, it told rightly whether a magnet has a net moment or is an antiferromagnet in 82 of 96, made strong magnets' net moments 14% too large on average, and gave moments to 13 of 22 that have no magnetic order. Its competing phases and elements may have used any of our builds. Put on one zero, their energies agreed within 0.13 meV per atom in nine of ten, but about one magnetic run in fifty ended in another state."}, "notes": ["The moments are spins alone, and a site's is that within a sphere whose radius is about 0.4 of its atom's shortest bond.", "r²SCAN puts the magnetic metals Cr, Fe and Co too low in energy beside many of their compounds, so one that has been made can seem unstable, most of all where that element is among its competing phases.", "Plain r²SCAN's moments in the antiferromagnetic metals that we tested were about right where the measured ones are large, but 1 to 2 μB too high where those are about 2 μB or less. Plain r²SCAN also gives moments, small or large, to many metals that have no magnetic order."], "caution": "Some of these results are doubtful; see the notes after them.", "values": {"magnetic_order": "antiferromagnetic", "kind_of_order_is_decided_in_this_method": true, "net_moment_μB_per_formula_unit": 0.0, "site_moments_μB": {"Fe": [2.29, -2.29]}, "list_of_orders": [{"order": "the ground state's order (spins opposed in all of the Fe–Fe pairs at 3.98 Å and half at 6.39 Å)", "energy_meV_per_magnetic_atom": -222}, {"order": "spins opposed in half of the Fe–Fe pairs at 3.98 Å and half at 6.39 Å", "energy_meV_per_magnetic_atom": -123}, {"order": "parallel spins (1.8 μB on Fe)", "energy_meV_per_magnetic_atom": 0}, {"order": "spins opposed in none of the Fe–Fe pairs at 3.98 Å and all at 6.39 Å (1.6 μB on Fe)", "energy_meV_per_magnetic_atom": 11.9}]}, "structure": {"cell": {"a": 3.975, "c": 11.474}, "sites": [["Sr", "2a", 0, 0, 0], ["Fe", "2c", 0, 0.5, 0.25], ["Rh", "2d", 0, 0.5, 0.75], ["P", "4e", 0, 0, 0.3514]], "relaxed_in": "r²SCAN", "starting_structure": "a calculated one from the Open Quantum Materials Database"}, "ground_state": {"method": "r²SCAN", "program": "dft", "energy_above_hull_meV_per_atom": 45}, "notes_on_the_results": {"notes": ["By their coarse meshes of k-points, the list's energies can be several meV off.", "Spins are opposed in all of the Fe–Fe pairs at 3.98 Å and in none at 5.62 Å. The spins form alternating (110) layers, 2.8 Å apart.", "This is the lowest state found from 11 collinear starts. The list's distances and energies, per Fe, are from rougher runs with fewer k-points, on one structure close to the final one. With the two compared states relaxed and with the full k-points, this state lies 82 meV per Fe below the state without moments."]}}